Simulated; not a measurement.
{"formula": "SrSn(PO4)2", "space_group": "C2/m", "property": "infrared spectrum", "method": {"name": "r²SCAN, from the harmonic vibrations at Γ and the Born charges", "program": "dft", "known_error": "In our tests of r²SCAN on 200 measured infrared and Raman lines of 41 crystals, half of the frequencies were within 1.6% and nine in ten within 7%, soft ones worst, but no intensity was compared with a measurement."}, "notes": ["By symmetry, the optical modes are 9Ag + 6Bg, seen in Raman spectra alone; and 7Au + 11Bu, seen in infrared spectra alone.", "Only a few kinds of bond are examined in naming a mode's motion, so it may also stretch others.", "The lines are at their harmonic, transverse frequencies, and a negative one is imaginary. Stability away from Γ wasn't calculated. Intensities are areas, averaged over directions and for a mole of the formula as it's written. A relative one has the largest as 100, and is null where symmetry forbids the line. Brackets give the direction of the field that is absorbed. Only the main shares of the kinetic energy are given.", "The values leave out spin–orbit coupling.", "The remaining notes are on the crystal's structure and ground state.", "The gap in r²SCAN is typically 20 to 30% too narrow, by our tests."], "caution": "Some of these results are doubtful; see the notes after them.", "values": {"infrared_active_lines": 18, "strongest_line_cm-1": 955, "its_intensity_km_per_mol": 2337, "total_intensity_km_per_mol": 8366, "highest_polar_longitudinal_frequency_cm-1": 1214, "lines": [{"frequency_cm-1": -21, "symmetry": "Au (∥ b)", "relative_intensity": 4, "raman_active": false, "kinetic_energy": "Sr 53%, O 40%"}, {"frequency_cm-1": 91, "symmetry": "Bu (⊥ b)", "relative_intensity": 2, "raman_active": false, "kinetic_energy": "Sr 75%, Sn 15%"}, {"frequency_cm-1": 113, "symmetry": "Au (∥ b)", "relative_intensity": 0, "raman_active": false, "kinetic_energy": "O 60%, Sn 22%, Sr 18%", "motion": "turns PO₄ groups"}, {"frequency_cm-1": 122, "symmetry": "Bg", "relative_intensity": null, "raman_active": true, "kinetic_energy": "O 100%", "motion": "turns PO₄ groups"}, {"frequency_cm-1": 157, "symmetry": "Bu (⊥ b)", "relative_intensity": 8, "raman_active": false, "kinetic_energy": "O 53%, Sr 34%"}, {"frequency_cm-1": 161, "symmetry": "Ag", "relative_intensity": null, "raman_active": true, "kinetic_energy": "O 77%, P 23%", "motion": "shifts PO₄ groups"}, {"frequency_cm-1": 204, "symmetry": "Au (∥ b)", "relative_intensity": 8, "raman_active": false, "kinetic_energy": "O 87%", "motion": "turns PO₄ groups"}, {"frequency_cm-1": 205, "symmetry": "Bu (⊥ b)", "relative_intensity": 4, "raman_active": false, "kinetic_energy": "Sr 45%, O 33%, Sn 19%"}, {"frequency_cm-1": 206, "symmetry": "Ag", "relative_intensity": null, "raman_active": true, "kinetic_energy": "O 70%, P 30%", "motion": "shifts PO₄ groups"}, {"frequency_cm-1": 212, "symmetry": "Bg", "relative_intensity": null, "raman_active": true, "kinetic_energy": "O 74%, P 26%", "motion": "shifts PO₄ groups"}, {"frequency_cm-1": 263, "symmetry": "Bu (⊥ b)", "relative_intensity": 15, "raman_active": false, "kinetic_energy": "Sn 54%, O 35%"}, {"frequency_cm-1": 269, "symmetry": "Au (∥ b)", "relative_intensity": 16, "raman_active": false, "kinetic_energy": "O 64%, Sn 33%"}, {"frequency_cm-1": 282, "symmetry": "Bg", "relative_intensity": null, "raman_active": true, "kinetic_energy": "O 100%", "motion": "turns PO₄ groups"}, {"frequency_cm-1": 367, "symmetry": "Ag", "relative_intensity": null, "raman_active": true, "kinetic_energy": "O 82%, P 18%"}, {"frequency_cm-1": 381, "symmetry": "Bu (⊥ b)", "relative_intensity": 6, "raman_active": false, "kinetic_energy": "O 57%, Sn 33%"}, {"frequency_cm-1": 420, "symmetry": "Ag", "relative_intensity": null, "raman_active": true, "kinetic_energy": "O 99%", "motion": "bends PO₄ groups"}, {"frequency_cm-1": 422, "symmetry": "Bu (⊥ b)", "relative_intensity": 7, "raman_active": false, "kinetic_energy": "O 90%", "motion": "bends PO₄ groups"}, {"frequency_cm-1": 475, "symmetry": "Au (∥ b)", "relative_intensity": 4, "raman_active": false, "kinetic_energy": "O 94%", "motion": "bends PO₄ groups"}, {"frequency_cm-1": 486, "symmetry": "Bg", "relative_intensity": null, "raman_active": true, "kinetic_energy": "O 99%", "motion": "bends PO₄ groups"}, {"frequency_cm-1": 531, "symmetry": "Bu (⊥ b)", "relative_intensity": 11, "raman_active": false, "kinetic_energy": "O 70%, P 29%", "motion": "bends PO₄ groups"}, {"frequency_cm-1": 537, "symmetry": "Ag", "relative_intensity": null, "raman_active": true, "kinetic_energy": "O 70%, P 30%", "motion": "bends PO₄ groups"}, {"frequency_cm-1": 560, "symmetry": "Bg", "relative_intensity": null, "raman_active": true, "kinetic_energy": "O 65%, P 35%", "motion": "bends PO₄ groups"}, {"frequency_cm-1": 568, "symmetry": "Au (∥ b)", "relative_intensity": 3, "raman_active": false, "kinetic_energy": "O 61%, P 34%", "motion": "bends PO₄ groups"}, {"frequency_cm-1": 653, "symmetry": "Bu (⊥ b)", "relative_intensity": 16, "raman_active": false, "kinetic_energy": "O 67%, P 28%", "motion": "bends PO₄ groups"}, {"frequency_cm-1": 665, "symmetry": "Ag", "relative_intensity": null, "raman_active": true, "kinetic_energy": "O 81%, P 19%", "motion": "bends PO₄ groups"}, {"frequency_cm-1": 932, "symmetry": "Bg", "relative_intensity": null, "raman_active": true, "kinetic_energy": "O 62%, P 38%", "motion": "stretches P–O antisymmetrically"}, {"frequency_cm-1": 955, "symmetry": "Au (∥ b)", "relative_intensity": 100, "raman_active": false, "kinetic_energy": "O 61%, P 39%", "motion": "stretches P–O antisymmetrically"}, {"frequency_cm-1": 970, "symmetry": "Ag", "relative_intensity": null, "raman_active": true, "kinetic_energy": "O 75%, P 25%", "motion": "stretches P–O"}, {"frequency_cm-1": 973, "symmetry": "Bu (⊥ b)", "relative_intensity": 32, "raman_active": false, "kinetic_energy": "O 85%", "motion": "stretches P–O"}, {"frequency_cm-1": 1032, "symmetry": "Ag", "relative_intensity": null, "raman_active": true, "kinetic_energy": "O 89%", "motion": "stretches P–O"}, {"frequency_cm-1": 1054, "symmetry": "Bu (⊥ b)", "relative_intensity": 57, "raman_active": false, "kinetic_energy": "O 80%, P 19%", "motion": "stretches P–O"}, {"frequency_cm-1": 1132, "symmetry": "Bu (⊥ b)", "relative_intensity": 66, "raman_active": false, "kinetic_energy": "O 59%, P 41%", "motion": "stretches P–O antisymmetrically"}, {"frequency_cm-1": 1202, "symmetry": "Ag", "relative_intensity": null, "raman_active": true, "kinetic_energy": "O 57%, P 43%", "motion": "stretches P–O antisymmetrically"}]}, "structure": {"cell": {"a": 8.074, "b": 5.26, "c": 7.539, "beta": 93.51}, "sites": [["Sr", "2a", 0, 0, 0], ["Sn", "2c", 0, 0, 0.5], ["P", "4i", 0.3685, 0, 0.7183], ["O", "4i", 0.2453, 0, 0.5559], ["O", "4i", 0.2996, 0, 0.8993], ["O", "8j", 0.0204, 0.2591, 0.2977]], "relaxed_in": "r²SCAN", "starting_structure": "a calculated one from the Open Quantum Materials Database"}, "ground_state": {"method": "r²SCAN", "program": "dft", "energy_above_hull_meV_per_atom": 0, "magnetic_order": "none"}, "notes_on_the_results": {"notes": ["The Born charges, as means over directions and each element's atoms, are 2.59 for Sr, 4.21 for Sn, 3.56 for P and −1.74 for O. A line's dipole needn't follow from the mean Born charges, since their principal values run from −2.96 to −1.05 for O.", "The lowest vibration at Γ, at 21i cm⁻¹, is too near zero to tell whether the crystal would distort."]}, "run_times": {"this_property": ["r²SCAN DFPT Γ-point phonons, permittivity and Born charges with their ground state (12 atoms, 63 k-points, further k-points of its own for the field's response): 36 s on 16 vCPUs (Intel Xeon)."]}}